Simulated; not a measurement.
{"material": "amorphous Y₀.₇Si₀.₃O₁.₄₁N₀.₁₆ on SiGe₃", "family": "amorphous insulators on silicon, germanium and other cubic channels", "design": {"channel": "SiGe3", "host": "Y", "guest": "Si", "share": 0.3, "nitrogen": 0.1}, "what": "one cell of amorphous Y₀.₇Si₀.₃O₁.₄₁N₀.₁₆", "formula": "Y28N6O57Si12", "method": "Quenched from the melt with the learned potential PET-MAD, which also gave the vibrations, and relaxed with its cell in r²SCAN (our DFT code). The gap with vibrations is from one snapshot, so its difference from the gap at rest is noisy. A gap is at Γ. It passes over one filled level for every 20 anions, and up to as many empty ones that are spread over fewer than ten atoms. The optical permittivity is from r²SCAN in VASP.", "check_against_measurements": {"summary": "This method failed its check, against internal photoemission from one group on 12 channels and photoemission from seven groups on silicon. Between channels, a change in the insulator's conduction edge over the channel's valence edge was 0.68 eV off (root mean square), where 0.5 was allowed and predicting no change gives 0.70. A change of insulator was 0.69 eV off for electrons, against 0.64, and 0.87 for holes, against 0.92. Without silica, both were about twice as far off as predicting no change. Against internal photoemission, the conduction edges of insulators other than silica lay 0.5 eV too low on silicon, on average, and 0.5 eV too high on germanium. Barriers for holes were 0.7 eV too high on average, and Al₂O₃'s and HfO₂'s on silicon 0.9 to 2.3 eV too high. Nine of the alloy channels weren't compared, SiGe among them. The channel's gap, which the barrier for electrons subtracts, is unchecked, as are the density, the permittivity and the bonds.", "properties": {}}, "caveats": ["By our own rule, a cell is partly crystallised if its cations' strongest Bragg peak is over half a perfect crystal's. Glassy ones have 0.15 to 0.4 of it, and some lie between.", "The hybrid's gaps of these glasses can miss those of real films by about 2 eV either way. Silica's is 9.9 eV against a measured 8.9 (Afanas'ev and Stesmans, 2000)."], "quench_ps": 13.8, "partly_crystallised": false, "density_g_cm3": 4.256, "optical_permittivity_zz": 3.442, "gap_ev": {"r2scan": 3.975, "hse06": 4.875, "dielectric_dependent_pbe0": 5.946, "dielectric_dependent_pbe0_with_vibrations": 5.543}, "cations": {"Si": {"anions_around": 4.0, "median_bond_angstrom": 1.646}, "Y": {"anions_around": 6.143, "median_bond_angstrom": 2.292}}, "largest_force_left_ev_angstrom": 0.04, "structure_from_learned_potential": {"lattice_angstrom": [[11.412, 0.0, 0.0], [0.0, 11.412, 0.0], [0.0, 0.0, 11.412]], "sites_fractional": [["O", 0.8082, 0.7079, 0.2797], ["Si", 0.8675, 0.7983, 0.5285], ["Y", 0.8083, 0.5569, 0.4156], ["Si", 0.9059, 0.6456, 0.1952], ["O", 0.163, 0.4501, 0.5751], ["O", 0.9148, 0.3997, 0.456], ["O", 0.3183, 0.7544, 0.2835], ["Si", 0.1642, 0.0572, 0.2545], ["Si", 0.7864, 0.9306, 0.7507], ["Y", 0.1865, 0.7704, 0.1342], ["O", 0.8157, 0.8368, 0.8537], ["O", 0.7957, 0.1557, 0.4617], ["Y", 0.1654, 0.2741, 0.6561], ["Y", 0.4389, 0.9169, 0.2751], ["O", 0.8731, 0.6778, 0.058], ["O", 0.3882, 0.4502, 0.4818], ["O", 0.0831, 0.1538, 0.3208], ["O", 0.6571, 0.9323, 0.6916], ["Y", 0.6404, 0.4249, 0.8122], ["O", 0.2839, 0.2237, 0.5095], ["Y", 0.0871, 0.7859, 0.4013], ["Si", 0.8895, 0.4911, 0.8311], ["O", 0.4508, 0.4723, 0.2713], ["O", 0.3182, 0.8281, 0.0223], ["N", 0.3815, 0.8579, 0.4808], ["Y", 0.2943, 0.0318, 0.5161], ["O", 0.1173, 0.7919, 0.7656], ["Y", 0.6753, 0.2391, 0.3353], ["O", 0.6432, 0.5113, 0.0098], ["Y", 0.8286, 0.2934, 0.5804], ["N", 0.9696, 0.6927, 0.5274], ["O", 0.9247, 0.4277, 0.9545], ["Y", 0.4885, 0.9054, 0.9794], ["N", 0.2372, 0.6436, 0.4758], ["O", 0.4474, 0.0969, 0.6687], ["O", 0.8547, 0.3753, 0.7552], ["O", 0.6198, 0.0298, 0.9332], ["Y", 0.7349, 0.8878, 0.2445], ["O", 0.1356, 0.3479, 0.1065], ["O", 0.5863, 0.2776, 0.9092], ["N", 0.7178, 0.0846, 0.2003], ["Y", 0.1112, 0.626, 0.6483], ["Y", 0.5726, 0.8326, 0.5424], ["O", 0.817, 0.214, 0.0123], ["Y", 0.468, 0.2915, 0.5794], ["O", 0.9373, 0.0467, 0.1155], ["Si", 0.3552, 0.0472, 0.7709], ["O", 0.1627, 0.0766, 0.1075], ["O", 0.5001, 0.2148, 0.404], ["Si", 0.3523, 0.7244, 0.4222], ["O", 0.8935, 0.89, 0.4167], ["N", 0.6366, 0.45, 0.4365], ["Y", 0.936, 0.2192, 0.8617], ["O", 0.1134, 0.956, 0.5256], ["O", 0.4812, 0.4994, 0.7612], ["O", 0.3724, 0.1102, 0.8949], ["O", 0.5068, 0.7279, 0.8941], ["O", 0.3363, 0.3327, 0.7261], ["O", 0.8739, 0.2573, 0.2211], ["Y", 0.7891, 0.4062, 0.0975], ["O", 0.6442, 0.2856, 0.666], ["O", 0.9943, 0.1719, 0.6296], ["O", 0.8199, 0.0685, 0.7786], ["O", 0.4816, 0.6505, 0.4284], ["O", 0.3935, 0.2629, 0.1274], ["Y", 0.4871, 0.4293, 0.0894], ["Y", 0.344, 0.2782, 0.3168], ["Y", 0.0666, 0.9699, 0.714], ["Y", 0.2575, 0.2282, 0.999], ["O", 0.7393, 0.7374, 0.5256], ["O", 0.6301, 0.3244, 0.1669], ["Si", 0.8346, 0.1458, 0.1386], ["Y", 0.1264, 0.4667, 0.9586], ["O", 0.2569, 0.5564, 0.7826], ["Si", 0.5064, 0.5064, 0.3995], ["O", 0.0504, 0.0652, 0.9039], ["Si", 0.2451, 0.4929, 0.4663], ["O", 0.121, 0.9243, 0.2668], ["O", 0.1464, 0.6531, 0.9888], ["Si", 0.3549, 0.4523, 0.8006], ["Y", 0.618, 0.1244, 0.7791], ["O", 0.2954, 0.0689, 0.3111], ["Y", 0.3121, 0.7359, 0.8608], ["N", 0.8947, 0.5029, 0.2292], ["O", 0.8829, 0.8951, 0.6427], ["O", 0.2281, 0.0757, 0.7072], ["O", 0.3714, 0.9078, 0.7856], ["O", 0.0354, 0.6953, 0.2362], ["O", 0.6189, 0.8168, 0.1099], ["Y", 0.961, 0.0694, 0.4526], ["O", 0.2037, 0.4222, 0.3506], ["O", 0.3356, 0.4202, 0.9425], ["O", 0.4602, 0.0199, 0.1291], ["Y", 0.5756, 0.1564, 0.0686], ["Y", 0.6795, 0.698, 0.9671], ["Si", 0.0496, 0.0131, 0.0356], ["O", 0.0574, 0.8745, 0.0266], ["O", 0.1163, 0.2992, 0.8486], ["O", 0.006, 0.5641, 0.7999], ["Y", 0.9841, 0.7401, 0.9105], ["O", 0.7785, 0.5759, 0.8293], ["O", 0.6014, 0.9049, 0.3732], ["Y", 0.0258, 0.3653, 0.2817]]}, "structure_after_r2scan": {"lattice_angstrom": [[11.469, 0.223, 0.008], [0.223, 11.365, -0.178], [0.008, -0.178, 11.449]], "sites_fractional": [["O", 0.814, 0.7138, 0.2721], ["Si", 0.8698, 0.8069, 0.5252], ["Y", 0.8162, 0.5727, 0.4059], ["Si", 0.9138, 0.6483, 0.1864], ["O", 0.1697, 0.4496, 0.5747], ["O", 0.914, 0.4132, 0.4509], ["O", 0.3291, 0.7368, 0.2782], ["Si", 0.1603, 0.056, 0.2573], ["Si", 0.7921, 0.9324, 0.7526], ["Y", 0.1969, 0.7614, 0.1283], ["O", 0.8208, 0.8374, 0.8522], ["O", 0.7914, 0.1784, 0.4756], ["Y", 0.1675, 0.2741, 0.6603], ["Y", 0.4605, 0.8882, 0.2546], ["O", 0.8756, 0.6858, 0.0531], ["O", 0.3949, 0.4461, 0.4879], ["O", 0.0692, 0.144, 0.3312], ["O", 0.6645, 0.9409, 0.6919], ["Y", 0.6124, 0.4393, 0.8297], ["O", 0.2884, 0.2203, 0.5135], ["Y", 0.0923, 0.7843, 0.398], ["Si", 0.879, 0.4894, 0.818], ["O", 0.4592, 0.4654, 0.2802], ["O", 0.3352, 0.7861, 0.0073], ["N", 0.3873, 0.857, 0.4705], ["Y", 0.2847, 0.0253, 0.5001], ["O", 0.1208, 0.7854, 0.762], ["Y", 0.6794, 0.2351, 0.3285], ["O", 0.6376, 0.5195, 0.0188], ["Y", 0.7821, 0.3439, 0.5645], ["N", 0.9695, 0.695, 0.5163], ["O", 0.9087, 0.4234, 0.9405], ["Y", 0.4767, 0.911, 0.9668], ["N", 0.2437, 0.644, 0.477], ["O", 0.4602, 0.093, 0.6739], ["O", 0.8734, 0.3743, 0.7304], ["O", 0.6117, 0.0309, 0.9338], ["Y", 0.7451, 0.8957, 0.2482], ["O", 0.124, 0.3371, 0.1115], ["O", 0.5725, 0.2875, 0.9256], ["N", 0.719, 0.086, 0.1926], ["Y", 0.1012, 0.6234, 0.6487], ["Y", 0.5754, 0.8517, 0.5412], ["O", 0.8221, 0.2122, 0.0062], ["Y", 0.4613, 0.2751, 0.5811], ["O", 0.9367, 0.0395, 0.1119], ["Si", 0.3623, 0.0403, 0.7632], ["O", 0.1576, 0.0795, 0.1125], ["O", 0.5072, 0.2168, 0.4015], ["Si", 0.3577, 0.7201, 0.4196], ["O", 0.89, 0.9013, 0.4181], ["N", 0.6482, 0.45, 0.4449], ["Y", 0.9386, 0.2188, 0.845], ["O", 0.1137, 0.9493, 0.5225], ["O", 0.4465, 0.527, 0.8153], ["O", 0.3671, 0.0967, 0.8939], ["O", 0.536, 0.7431, 0.8747], ["O", 0.3421, 0.3353, 0.7329], ["O", 0.8696, 0.2566, 0.219], ["Y", 0.7866, 0.4025, 0.0938], ["O", 0.6265, 0.3035, 0.6827], ["O", 0.0124, 0.1544, 0.6494], ["O", 0.819, 0.0702, 0.7861], ["O", 0.4874, 0.6448, 0.4341], ["O", 0.3924, 0.2631, 0.1294], ["Y", 0.4842, 0.4286, 0.0945], ["Y", 0.3478, 0.2741, 0.3176], ["Y", 0.08, 0.9677, 0.7146], ["Y", 0.2524, 0.2235, 0.0038], ["O", 0.7417, 0.7509, 0.5205], ["O", 0.6299, 0.3252, 0.166], ["Si", 0.8349, 0.1449, 0.1308], ["Y", 0.105, 0.4599, 0.9704], ["O", 0.2297, 0.5477, 0.7933], ["Si", 0.5125, 0.5001, 0.4081], ["O", 0.0546, 0.0662, 0.9046], ["Si", 0.251, 0.4921, 0.4681], ["O", 0.1382, 0.9181, 0.2653], ["O", 0.1248, 0.6405, 0.0055], ["Si", 0.3309, 0.4488, 0.8207], ["Y", 0.6245, 0.1331, 0.7885], ["O", 0.2895, 0.08, 0.3086], ["Y", 0.3485, 0.7147, 0.8356], ["N", 0.902, 0.5049, 0.2169], ["O", 0.8898, 0.8997, 0.6432], ["O", 0.2385, 0.0712, 0.6977], ["O", 0.3792, 0.8991, 0.7743], ["O", 0.039, 0.6999, 0.2311], ["O", 0.6091, 0.8208, 0.1231], ["Y", 0.9543, 0.0787, 0.4752], ["O", 0.2084, 0.4197, 0.3519], ["O", 0.3125, 0.412, 0.9574], ["O", 0.4476, 0.0148, 0.1275], ["Y", 0.5653, 0.1532, 0.075], ["Y", 0.6868, 0.7047, 0.9734], ["Si", 0.0535, 0.0142, 0.0341], ["O", 0.0777, 0.8761, 0.0225], ["O", 0.1193, 0.2955, 0.8504], ["O", 0.9875, 0.5721, 0.7965], ["Y", 0.9944, 0.7441, 0.9104], ["O", 0.7576, 0.5639, 0.8186], ["O", 0.6075, 0.9162, 0.3711], ["Y", 0.0233, 0.3609, 0.2845]]}, "run_times": ["r²SCAN and HSE06 on the channel's crystal in our DFT code (8 atoms): 227 s on 16 vCPUs (AMD EPYC).", "melt, quench and vibrations of the glass with PET-MAD, 6 runs (103 atoms): 1,673 to 2,345 s each on 4 vCPUs (AMD EPYC).", "r²SCAN relaxation of the glass in our DFT code, 6 runs (103 atoms): 147 to 451 s each on 16 vCPUs (AMD EPYC, Intel Xeon).", "levels of the glass in our DFT code, once with HSE06 and twice with dielectric-dependent PBE0, 6 runs (103 atoms): 207 to 325 s each on 16 vCPUs (AMD EPYC, Intel Xeon).", "melt and quench of the insulator on the channel with PET-MAD, 10 runs (232 atoms): 556 to 2,090 s each on 16 vCPUs (AMD EPYC, Intel Xeon).", "r²SCAN relaxation of the stack in our DFT code, 10 runs (232 atoms): 200 to 731 s each on 16 vCPUs (AMD EPYC, Intel Xeon)."]}